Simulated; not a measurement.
{"formula": "ScPd4In", "space_group": "C2/m", "property": "electric field gradients and quadrupole couplings", "method": {"name": "r²SCAN", "program": "our DFT code", "known_error": "In our tests on 74 crystals, 83 quadrupole couplings of various elements lay typically 10% from the measured ones, and within 25% four times in five, though small ones can be far off."}, "notes": ["The gradients are for atoms at rest. Vzz is the tensor's principal value of largest size. A coupling is the size of eQVzz/h, for the isotope's tabulated quadrupole moment Q (Stone, IAEA, INDC(NDS)-0833, 2021). A site's number counts its element's sites in the structure's order.", "Spin–orbit coupling is left out, which can move the gradients at and beside In. In our tests it moved some heavy elements' by next to nothing, and Bi's in Bi₂Se₃ by over half."], "caution": "Some of these results are doubtful; see the notes after them.", "structure": {"cell": {"a": 9.417, "b": 3.715, "c": 6.013, "beta": 110.37}, "sites": [["Sc", "2a", 0, 0, 0], ["Pd", "4i", 0.335, 0, 0.1678], ["Pd", "4i", 0.339, 0, 0.6739], ["In", "2c", 0, 0, 0.5]], "relaxed_in": "r²SCAN", "starting_structure": "a calculated one from the Alexandria database"}, "values": {"sites": {"Sc": {"Vzz_1e21_V_per_m2": 1.48, "asymmetry": 0.29, "isotope": "45Sc", "quadrupole_coupling_size_MHz": 7.87, "highest_NQR_line_MHz": 1.67}, "Pd1": {"Vzz_1e21_V_per_m2": -2.09, "asymmetry": 0.19, "isotope": "105Pd", "quadrupole_coupling_size_MHz": 33.4, "highest_NQR_line_MHz": 9.94}, "Pd2": {"Vzz_1e21_V_per_m2": -6.06, "asymmetry": 0.4, "isotope": "105Pd", "quadrupole_coupling_size_MHz": 96.7, "highest_NQR_line_MHz": 28.2}, "In": {"Vzz_1e21_V_per_m2": 1.97, "asymmetry": 0.05, "Vzz_axis": "at 90° to its shortest bond (to Pd)", "isotope": "115In", "quadrupole_coupling_size_MHz": 36.8, "highest_NQR_line_MHz": 6.14}}}, "ground_state": {"method": "r²SCAN", "program": "our DFT code", "energy_above_hull_meV_per_atom": 68, "magnetic_order": "none"}, "notes_on_the_results": {"notes": ["By Löwdin's projections, In's p orbital along the axis of Vzz holds 0.77 electrons, and the two across it 0.78 each on average. These counts move charge from anions to cations, so they compare only between sites with like neighbours, and to about 0.03 electron. In our tests an imbalance of under 0.2 electron followed the gradient poorly.", "The gradient at Pd1 and Pd2 is what is left of large parts that cancel. In our repeats of gradients over 0.3 × 10²¹ V/m² that passed our other checks, our DFT code's and VASP's sizes differed by over a quarter at 3 of 36 sites of Pd and 12 of 55 of Pt.", "At Sc, Pd1 and Pd2, a coarser mesh of k-points may change the gradient by up to a quarter, or by 0.04 × 10²¹ V/m² where it is small."]}, "run_times": {"this_property": ["Our DFT code, r²SCAN single point with electric field gradients, 2 runs (6 atoms): 10 s (1,944 k-points) and 32 s (4,200 k-points) on 16 vCPUs (AMD EPYC).", "Our DFT code, r²SCAN single point (6 atoms, 972 k-points): 68 s on 4 vCPUs (Intel Xeon).", "Together these used 16 vCPU-minutes."]}}